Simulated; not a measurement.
{"material": "amorphous Ga₆₁Si₂₄In₈Zn₇ oxide", "family": "amorphous oxide semiconductors", "design": {"base": "Ga", "second": "Zn", "second_percent": 7, "third": "In", "third_percent": 8, "fourth": "Si", "fourth_percent": 24}, "nominal_atomic_percent": {"Ga": 23.6, "In": 3.09, "O": 61.32, "Si": 9.28, "Zn": 2.71}, "method": "One cell of this glass, which learned potentials quenched from the melt and DFT then relaxed. One cell's values scatter about the glass's. Springs kept the hot anions from pairing. So fast a quench leaves more disorder than a real glass has, and the composition may really crystallise or unmix. VASP then calculated the cells in r²SCAN+rVV10 at one k-point, without spin. A cell counts as relaxed if no force is over 0.15 eV/Å. A learned potential proposes how the ions follow a strain or a field, and directions in which it slides are pinned. That can leave one cell's modulus a fifth too high. The moduli are Voigt's averages, an upper bound. Neighbours are counted within 1.32 times the cation's usual distance to its three nearest anions, and their means are over the cations. The mean bond length averages each kind of bond's median. The formation energy is from the elements' crystals and molecules, whose runs had their own cutoff and k-meshes, with no correction. The electrons' responses are plain r²SCAN's. The spectrum is of independent electrons on a finer mesh, with the empty bands raised by HSE06's shift. Tauc's line is fitted where α is 30,000 to 200,000 per cm, and no gap is given where it ends well below the cells' lowest transitions. The index is at 633 nm, from ε∞ in a finite field, with that spectrum's dispersion.", "check_against_measurements": {"summary": "Against measurements on dense films and bulk glasses of oxides and oxynitrides, this method's mean error, and its root-mean-square error in a change, were: density 1% low and 5% (45 cases); Young's modulus 18% low and 21% (29 cases); index 1% high and 3% (34 cases); dielectric constant κ 3% low and 37% (76 cases); Tauc gap 13% low and 23% (31 cases, and 1 with no value). Over amorphous materials of all sorts, they were 1% high and 2% for 50 bond lengths, and 1% high and 13% for 53 coordination numbers. No formation energy or thermal conductivity was compared.", "properties": {"density": {"bar": "met", "least_change_taken_as_resolved": "12%"}, "Young's modulus": {"bar": "missed, with an error in a change of 21% (23% among films), against a bar of 11% and 64% for predicting no change", "least_change_taken_as_resolved": "26%"}, "refractive index": {"bar": "missed, with an error in a change of 4.1% among films, against a bar of 3.5% and 19% for predicting no change", "least_change_taken_as_resolved": "7%"}, "dielectric constant κ": {"bar": "missed, with an error in a change of 37% (45% among films), against a bar of 15% and 90% for predicting no change", "least_change_taken_as_resolved": "57%"}, "mean bond length": {"bar": "missed, with an error in a change of 2.7% among films, against a bar of 2% and 22% for predicting no change", "least_change_taken_as_resolved": "4%"}, "mean coordination number": {"bar": "missed, with an error in a change of 13% (15% among films), against a bar of 10% and 69% for predicting no change", "least_change_taken_as_resolved": "17%"}}}, "atoms_in_the_cell": {"Ga": 23, "In": 3, "O": 60, "Si": 9, "Zn": 3}, "density_g_per_cm3": 4.397, "youngs_modulus_gpa": 87.13, "mean_coordination": 4.395, "mean_bond_length_angstrom": 1.861, "formation_energy_ev_per_atom": -2.198, "static_dielectric_constant": 7.995, "refractive_index": 1.765, "tauc_gap_ev": 3.645, "bulk_modulus_gpa": 70.598, "shear_modulus_gpa": 33.659, "electronic_dielectric_constant": 3.038, "hse06_gap_between_levels_at_gamma_ev": 3.103, "failures": [], "structure_from_the_learned_potential": {"cubic_cell_side_angstrom": 10.855, "positions_angstrom": {"Ga": [[9.044, 1.699, 1.149], [10.29, 4.24, 10.718], [5.392, 3.754, 2.3], [5.088, 6.011, 8.606], [2.763, 4.167, 10.205], [2.596, 2.308, 3.493], [4.576, 1.737, 10.412], [10.689, 9.022, 5.303], [10.303, 7.128, 0.438], [3.45, 10.488, 2.235], [0.979, 4.544, 7.769], [2.355, 7.441, 9.577], [7.836, 2.743, 4.139], [5.071, 1.927, 4.922], [1.269, 1.663, 0.847], [7.75, 5.453, 3.803], [4.235, 3.242, 7.552], [5.135, 9.154, 4.677], [6.72, 0.165, 2.725], [9.135, 2.678, 7.177], [5.157, 0.032, 7.496], [6.916, 3.367, 10.222], [7.757, 0.469, 8.892]], "In": [[7.737, 9.057, 0.676], [10.825, 4.233, 2.989], [1.513, 1.917, 6.345]], "O": [[6.661, 5.357, 9.623], [4.459, 5.253, 2.698], [8.389, 7.133, 10.845], [4.297, 3.366, 9.35], [9.177, 1.7, 3.025], [0.737, 6.148, 7.117], [7.584, 7.014, 2.964], [0.576, 2.285, 4.308], [4.336, 10.827, 9.146], [5.574, 3.059, 0.626], [0.556, 7.188, 9.851], [9.17, 1.447, 8.457], [9.358, 5.216, 9.43], [8.239, 7.183, 8.186], [10.851, 3.192, 6.992], [6.684, 1.194, 4.198], [9.354, 8.04, 4.61], [7.795, 9.469, 2.785], [2.11, 0.932, 2.341], [4.485, 2.388, 3.135], [0.63, 9.978, 9.496], [4.348, 0.066, 0.675], [6.866, 10.246, 7.705], [10.514, 10.686, 4.597], [6.845, 8.648, 5.099], [7.797, 3.9, 7.365], [3.351, 5.88, 9.21], [2.722, 2.277, 10.839], [10.399, 5.529, 1.306], [6.429, 1.709, 9.488], [9.203, 4.358, 4.178], [10.605, 9.026, 7.18], [2.525, 3.588, 7.126], [8.613, 3.182, 0.111], [10.543, 0.647, 0.487], [0.02, 2.969, 1.26], [9.001, 1.9, 5.445], [1.464, 8.349, 4.986], [7.132, 3.958, 2.814], [8.771, 10.077, 9.938], [4.408, 9.921, 6.159], [2.235, 8.543, 8.025], [2.067, 4.036, 3.08], [5.299, 4.755, 7.183], [5.196, 7.576, 7.71], [5.078, 1.767, 6.851], [10.155, 8.934, 0.86], [0.98, 4.095, 9.604], [3.381, 8.611, 10.541], [2.106, 6.528, 3.114], [5.993, 9.065, 10.505], [1.582, 0.131, 7.22], [6.32, 3.4, 5.225], [7.154, 5.81, 5.52], [3.905, 7.778, 4.665], [3.17, 1.661, 5.086], [2.577, 8.999, 2.622], [7.517, 0.582, 1.137], [2.586, 5.248, 0.812], [5.065, 10.203, 3.156]], "Si": [[2.481, 7.947, 3.825], [10.289, 10.081, 10.547], [2.895, 5.319, 2.372], [7.941, 8.273, 3.92], [8.107, 6.22, 9.493], [6.715, 4.518, 6.35], [10.102, 1.321, 4.35], [1.055, 9.688, 7.939], [4.532, 9.704, 10.371]], "Zn": [[3.565, 8.171, 6.694], [10.275, 7.124, 7.948], [6.949, 8.314, 7.214]]}}, "structure_relaxed_by_dft": {"cubic_cell_side_angstrom": 10.823, "positions_angstrom": {"Ga": [[8.999, 1.705, 1.133], [10.251, 4.227, 10.686], [5.382, 3.755, 2.282], [5.055, 6.006, 8.575], [2.756, 4.164, 10.166], [2.574, 2.279, 3.459], [4.57, 1.731, 10.377], [10.708, 9.024, 5.334], [10.257, 7.106, 0.466], [3.426, 10.438, 2.215], [0.981, 4.539, 7.722], [2.332, 7.412, 9.595], [7.81, 2.733, 4.129], [5.042, 1.902, 4.897], [1.247, 1.656, 0.814], [7.745, 5.441, 3.794], [4.221, 3.235, 7.508], [5.129, 9.104, 4.65], [6.68, 0.182, 2.692], [9.1, 2.66, 7.174], [5.119, 0.008, 7.463], [6.883, 3.371, 10.144], [7.735, 0.443, 8.867]], "In": [[7.7, 9.024, 0.679], [10.815, 4.242, 3.0], [1.5, 1.89, 6.312]], "O": [[6.632, 5.345, 9.581], [4.459, 5.27, 2.67], [8.351, 7.108, 10.815], [4.298, 3.372, 9.308], [9.138, 1.651, 3.015], [0.736, 6.144, 7.054], [7.616, 7.011, 2.951], [0.569, 2.329, 4.265], [4.295, 10.778, 9.115], [5.563, 3.055, 0.612], [0.524, 7.159, 9.824], [9.161, 1.435, 8.468], [9.331, 5.203, 9.379], [8.211, 7.169, 8.148], [10.816, 3.175, 6.962], [6.66, 1.18, 4.191], [9.368, 8.067, 4.605], [7.78, 9.467, 2.782], [2.076, 0.903, 2.306], [4.468, 2.382, 3.11], [0.667, 9.946, 9.531], [4.363, 0.072, 0.678], [6.843, 10.206, 7.662], [10.608, 10.71, 4.658], [6.847, 8.621, 5.091], [7.731, 3.86, 7.365], [3.312, 5.86, 9.165], [2.72, 2.279, 10.803], [10.348, 5.508, 1.327], [6.4, 1.688, 9.442], [9.185, 4.33, 4.19], [10.591, 9.037, 7.208], [2.515, 3.582, 7.059], [8.571, 3.186, 0.094], [10.483, 0.649, 0.481], [0.012, 2.967, 1.268], [8.97, 1.874, 5.441], [1.518, 8.317, 5.041], [7.13, 3.953, 2.787], [8.751, 9.999, 9.898], [4.369, 9.874, 6.117], [2.246, 8.512, 8.041], [2.085, 4.015, 3.033], [5.264, 4.765, 7.142], [5.161, 7.576, 7.685], [5.06, 1.753, 6.82], [10.123, 8.91, 0.901], [0.97, 4.073, 9.564], [3.339, 8.599, 10.575], [2.068, 6.489, 3.129], [5.965, 9.014, 10.456], [1.645, 0.159, 7.286], [6.279, 3.408, 5.191], [7.149, 5.811, 5.518], [3.928, 7.695, 4.631], [3.14, 1.593, 5.048], [2.551, 8.952, 2.634], [7.48, 0.573, 1.094], [2.566, 5.283, 0.791], [5.042, 10.161, 3.135]], "Si": [[2.486, 7.897, 3.837], [10.256, 10.038, 10.538], [2.889, 5.316, 2.354], [7.951, 8.275, 3.913], [8.078, 6.206, 9.455], [6.681, 4.512, 6.328], [10.082, 1.332, 4.339], [1.087, 9.676, 7.971], [4.507, 9.67, 10.344]], "Zn": [[3.511, 8.122, 6.653], [10.249, 7.113, 7.927], [6.926, 8.28, 7.169]]}}, "run_times": ["melt and quench on the learned potential PET-MAD-S 1.6 (with VASP's single points, to correct its pressure), 6 runs (96 to 98 atoms): 1,970 to 3,401 s each on 16 vCPUs (AMD EPYC, Intel Xeon).", "r²SCAN+rVV10 relaxation in VASP, 6 runs (96 to 98 atoms): 657 to 4,514 s each on 16 vCPUs (AMD EPYC, Intel Xeon).", "r²SCAN response to a field in VASP, 4 runs (96 to 98 atoms): 941 to 2,400 s each on 16 vCPUs (AMD EPYC, Intel Xeon).", "r²SCAN+rVV10 force constants in VASP, 4 runs (96 to 98 atoms): 1,223 to 1,534 s each on 16 vCPUs (AMD EPYC, Intel Xeon).", "r²SCAN+rVV10 elastic constants in VASP, 6 runs (96 to 98 atoms): 1,931 to 4,830 s each on 16 vCPUs (AMD EPYC, Intel Xeon).", "HSE06 levels in VASP, 4 runs (96 to 98 atoms): 314 to 437 s each on 16 vCPUs (AMD EPYC).", "r²SCAN optical spectrum in VASP, 4 runs (96 to 98 atoms): 1,167 to 2,805 s each on 16 vCPUs (AMD EPYC, Intel Xeon)."]}